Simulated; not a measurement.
{"formula": "LuPdGa2", "space_group": "Cmcm", "property": "relaxed structure and formation energy", "method": {"name": "r²SCAN", "program": "dft", "known_error": "On alloys and other crystals with few anions or none in our tests, it missed measured formation enthalpies by 0.05 eV per atom and volumes by 1.5% on average. Its competing phases and elements may have used one too. Put on one zero, their energies agreed within 0.13 meV per atom in nine of ten, but about one magnetic run in fifty ended in another state."}, "notes": ["A learned potential took the relaxation's first steps, and DFT finished it. No distortion of lower symmetry was looked for, except any that an order of spins or orbitals brings, so the crystal may be unstable against one.", "The hull is built from a list of measured and predicted phases of these elements, in the same method. Most of those were relaxed by a learned potential and then loosely by DFT, which in a few left the potential's cell as it was.", "In our tests the cohesive energies of 22 transition metals missed by 0.4 eV per atom on average, and a compound carries its elements' errors in proportion.", "The states at the Fermi level are averaged over about 0.1 eV.", "Our list of phases has no other structure of this formula, so none was compared."], "structure": {"cell": {"a": 4.34, "b": 9.961, "c": 6.525}, "sites": [["Lu", "4c", 0, 0.0862, 0.25], ["Pd", "4c", 0, 0.798, 0.25], ["Ga", "8f", 0, 0.3725, 0.0529]], "relaxed_in": "r²SCAN", "before_relaxation": {"source": "a calculated one from the Materials Project", "space_group": "Cmcm", "cell": {"a": 4.345, "b": 9.943, "c": 6.51}, "sites": [["Lu", "4c", 0, 0.0868, 0.25], ["Pd", "4c", 0, 0.7985, 0.25], ["Ga", "8f", 0, 0.3729, 0.0529]]}}, "values": {"formation_energy_eV_per_atom": -0.816, "energy_above_hull_meV_per_atom": 0, "cohesive_energy_eV_per_atom": 4.34, "band_gap_eV": 0.0, "states_at_fermi_level_per_eV_per_atom": 0.34, "unenhanced_sommerfeld_coefficient_mJ_per_K2_per_mol_of_atoms": 0.8, "density_g_per_cm3": 9.91, "volume_Å3_per_atom": 17.63, "magnetic_order": "none", "dimensions_of_bonding": 3, "is_polar": false, "nearest_neighbours_Å": {"Ga–Ga": 2.57, "Pd–Ga": 2.61, "Lu–Pd": 2.87}, "neighbours": {"Lu": "3 Pd (1 at 2.87 and 2 at 3.03 Å) and 10 Ga (4 at 2.96, 2 at 3.13 and 4 at 3.30 Å)", "Pd": "6 Ga (2 at 2.61 and 4 at 2.63 Å) and 3 Lu (1 at 2.87 and 2 at 3.03 Å)", "Ga": "2 Ga at 2.57 and 2.63 Å, 3 Pd (1 at 2.61 and 2 at 2.63 Å) and 5 Lu (2 at 2.96, 1 at 3.13 and 2 at 3.30 Å)"}, "shortest_distances_of_other_pairs_Å": {"Lu–Lu": 3.69}, "lowest_mixture_of_other_formulas": [{"formula": "Lu3PdGa5", "space_group": "P-62m", "share_of_atoms": 0.643, "formation_energy_eV_per_atom": -0.791, "structure_is_by_analogy": true}, {"formula": "LuPd3Ga2", "space_group": "P6_3/mmc", "share_of_atoms": 0.214, "formation_energy_eV_per_atom": -0.847, "structure_is_by_analogy": true}, {"formula": "PdGa", "space_group": "P2_13", "share_of_atoms": 0.143, "formation_energy_eV_per_atom": -0.656, "structure_is_from": "the Materials Project"}], "energy_above_that_mixture_meV_per_atom": -33}, "notes_on_the_results": {"notes": ["The formation energy is relative to hcp Lu (ferromagnetic in r²SCAN, unlike the real metal; the moments lower it by about 25 meV per atom), fcc Pd (ferromagnetic in r²SCAN, unlike the real metal; the moments lower it by about 10 meV per atom) and α-Ga.", "The relaxed crystal is itself among the listed phases, one from the Materials Project, and the Materials Project or the COD lists a sample in its space group.", "No lower state came from starting with parallel or opposed spins."]}, "run_times": {"relaxation_and_ground_state": ["r²SCAN single point, 8 runs (8 atoms): from 11 s (240 k-points, light settings) to 31 s (240 k-points, spin-polarised, light settings) on 4 vCPUs (AMD EPYC), summing to 2.5 min.", "r²SCAN single point, 4 runs (16 atoms, spin-polarised, light settings): from 14 s (120 k-points) to 26 s (160 k-points) on 16 vCPUs (AMD EPYC), summing to 76 s.", "r²SCAN relaxation (8 atoms, 300 k-points, 5 steps): 10 s on 16 vCPUs (AMD EPYC).", "r²SCAN single point with band energies (8 atoms, 288 k-points, bands at 262 k-points): 12 s on 16 vCPUs (AMD EPYC).", "Together these used 36 vCPU-minutes."]}}